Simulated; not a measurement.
{"formula": "Ge7Si9", "space_group": "P1", "property": "Seebeck coefficient against doping and temperature", "of": {"carriers": "electrons"}, "method": {"name": "Boltzmann equation at a constant relaxation time, on r²SCAN's bands with spin–orbit coupling", "program": "The DFT code and BoltzTraP2 26.3.1", "known_error": "In our tests on 18 doped crystals with gaps under 1 eV in r²SCAN, it missed 76 measured coefficients by 24 μV/K in the median, and nine in ten by under 100."}, "notes": ["BoltzTraP2 interpolated the bands from 549 k-points that symmetry leaves distinct, and misses further points near the edges by about 6 meV.", "Each mass is that of one parabolic band with as many electrons and the same conductivity or Seebeck coefficient. Those are of the electrons alone, and count the undoped crystal's own among them.", "The values without an axis are for grains of all orientations side by side. In so low a symmetry the axes are the conductivity's principal ones, which are found anew at each doping and temperature.", "While one sign of carrier conducts, the coefficient depends on how the relaxation time changes with energy, and not on its length. The second set of values has scattering in proportion to the density of states, which in doped crystals missed measurements by more, nearly always falling short, and sometimes had the wrong sign.", "The highest power factor is sought among the dopings of 10¹⁷ to 10²¹ per cm³ that give the coefficient the carriers' own sign, and leave the Fermi level within 0.5 eV of the gap.", "Doping only moves the Fermi level in the static crystal's bands, which is crude at 10²¹ per cm³. Phonon drag and polarons are left out, and whether the crystal can be so doped or so heated isn't calculated."], "caution": "Some of these results are doubtful; see the notes after them.", "values": {"net_doping_per_cm3": [1e+18, 1e+19, 1e+20, 1e+21], "seebeck_coefficient_microvolt_per_K": {"300 K": [-516, -320, -139, -38], "600 K": [-592, -407, -216, -74], "900 K": [-130, -429, -267, -106]}, "seebeck_coefficient_with_scattering_by_density_of_states_microvolt_per_K": {"300 K": [-448, -259, -108, -10], "600 K": [-531, -357, -172, -31], "900 K": [34, -356, -214, -55]}, "seebeck_coefficient_by_axis_microvolt_per_K": {"best conducting": {"300 K": [-508, -312, -134, -40], "600 K": [-587, -401, -210, -80], "900 K": [-141, -432, -270, -114]}, "second": {"300 K": [-513, -318, -140, -36], "600 K": [-592, -407, -216, -71], "900 K": [-128, -422, -260, -106]}, "third": {"300 K": [-531, -334, -146, -39], "600 K": [-598, -413, -220, -71], "900 K": [-120, -432, -270, -97]}}, "conductivity_over_relaxation_time_1e18_per_ohm_m_s": {"300 K": [0.081, 0.81, 7.5, 60], "600 K": [0.073, 0.72, 6.9, 59], "900 K": [0.22, 0.7, 6.5, 56]}, "conductivity_over_relaxation_time_by_axis_1e18_per_ohm_m_s": {"best conducting": {"300 K": [0.092, 0.9, 8.0, 64], "600 K": [0.078, 0.76, 7.3, 63], "900 K": [0.23, 0.73, 6.9, 62]}, "second": {"300 K": [0.086, 0.85, 7.7, 61], "600 K": [0.076, 0.75, 7.3, 58], "900 K": [0.23, 0.71, 6.6, 56]}, "third": {"300 K": [0.067, 0.67, 6.6, 56], "600 K": [0.065, 0.64, 6.3, 54], "900 K": [0.21, 0.64, 6.0, 52]}}, "undoped_seebeck_coefficient_microvolt_per_K": {"600 K": 27, "900 K": 37}, "undoped_seebeck_coefficient_with_scattering_by_density_of_states_microvolt_per_K": {"600 K": 264, "900 K": 171}, "undoped_seebeck_coefficient_by_axis_microvolt_per_K": {"best conducting": {"600 K": 11, "900 K": 27}, "second": {"600 K": 17, "900 K": 38}, "third": {"600 K": 55, "900 K": 48}}, "undoped_conductivity_over_relaxation_time_1e18_per_ohm_m_s": {"600 K": 0.012, "900 K": 0.22}, "undoped_conductivity_over_relaxation_time_by_axis_1e18_per_ohm_m_s": {"best conducting": {"600 K": 0.013, "900 K": 0.23}, "second": {"600 K": 0.013, "900 K": 0.22}, "third": {"600 K": 0.011, "900 K": 0.21}}, "undoped_carriers_of_each_sign_per_cm3": {"600 K": 8e+16, "900 K": 1.5e+18}, "fermi_level_above_the_conduction_band_bottom_eV": {"300 K": [-0.09, -0.02, 0.06, 0.28], "600 K": [-0.23, -0.11, 0.02, 0.27], "900 K": [-0.35, -0.22, -0.03, 0.25]}, "conductivity_mass_in_electron_masses": {"300 K": [0.35, 0.35, 0.38, 0.47], "600 K": [0.39, 0.39, 0.41, 0.48], "900 K": [0.42, 0.42, 0.43, 0.5]}, "seebeck_mass_in_electron_masses": {"300 K": [1.2, 1.2, 1.2, 1.3], "600 K": [1.2, 1.2, 1.2, 1.3], "900 K": [1.2, 1.2, 1.2, 1.3]}, "highest_power_factor_over_relaxation_time_1e10_W_per_m_K2_s": {"300 K": 15, "600 K": 36, "900 K": 65}, "doping_at_that_power_factor_per_cm3": {"300 K": 8e+19, "600 K": 3e+20, "900 K": 6e+20}, "seebeck_coefficient_at_that_power_factor_microvolt_per_K": {"300 K": -153, "600 K": -140, "900 K": -137}, "gap_of_these_bands_eV": 0.68}, "structure": {"cell": {"a": 7.83, "b": 9.585, "c": 9.587, "alpha": 109.47, "beta": 90, "gamma": 90.01}, "sites": [["Ge", "1a", 0, 0, 0], ["Ge", "1a", 0, 0.4953, 0.4963], ["Ge", "1a", 0.2442, 0.8694, 0.6216], ["Ge", "1a", 0.2469, 0.622, 0.8729], ["Ge", "1a", 0.2491, 0.123, 0.6189], ["Ge", "1a", 0.4948, 0.2485, 0.9973], ["Ge", "1a", 0.4947, 0.739, 0.4906], ["Ge", "1a", 0.7432, 0.1229, 0.6226], ["Ge", "1a", 0.7436, 0.37, 0.3686], ["Ge", "1a", 0.7436, 0.8731, 0.8743], ["Ge", "1a", 0.7452, 0.1146, 0.3655], ["Ge", "1a", 0.7452, 0.618, 0.8718], ["Ge", "1a", 0.7479, 0.8673, 0.6185], ["Ge", "1a", 0.9973, 0.2507, 0.7508], ["Si", "1a", 0.0002, 0.9923, 0.2475], ["Si", "1a", 0.2445, 0.3745, 0.1251], ["Si", "1a", 0.2456, 0.6203, 0.1237], ["Si", "1a", 0.2468, 0.1185, 0.3669], ["Si", "1a", 0.2484, 0.3664, 0.3689], ["Si", "1a", 0.2484, 0.8731, 0.8729], ["Si", "1a", 0.4918, 0.991, 0.2424], ["Si", "1a", 0.4925, 0.4902, 0.4957], ["Si", "1a", 0.4924, 0.9968, 0.9976], ["Si", "1a", 0.495, 0.2493, 0.7468], ["Si", "1a", 0.4951, 0.4937, 0.7437], ["Si", "1a", 0.495, 0.7433, 0.2414], ["Si", "1a", 0.7465, 0.6215, 0.1236], ["Si", "1a", 0.7477, 0.3743, 0.1206], ["Si", "1a", 0.9972, 0.2521, 0.0023], ["Si", "1a", 0.997, 0.4986, 0.7472], ["Si", "1a", 0.9974, 0.7444, 0.4921], ["Si", "1a", 0.9972, 0.7447, 0.2454]], "relaxed_in": "r²SCAN", "starting_structure": "a calculated one from the Open Quantum Materials Database"}, "ground_state": {"method": "r²SCAN", "program": "dft", "energy_above_hull_meV_per_atom": 9, "magnetic_order": "none"}, "notes_on_the_results": {"notes": ["The undoped crystal's own electrons and holes change the coefficient by 10 μV/K or more up to 10¹⁸ per cm³ at 600 K and up to 10¹⁹ at 900 K, and the second set's often at heavier doping and lower temperature too. Those values hang on the gap, and on giving electrons and holes the same relaxation time. r²SCAN usually makes a gap too narrow. HSE06 gives these bands a gap of 1.00 eV.", "The bands have a gap of 0.68 eV, against a gap of 0.73 eV without spin–orbit coupling.", "Within 0.3 eV of their bottom, the conduction bands have minima at a point near k = (0, 0.17, 0.17) (2 valleys), at a point near k = (0.17, −0.17, 0.17) (2 valleys, 0.01 eV higher), at a point near k = (0.17, 0.17, −0.17) (2 valleys, 0.02 eV higher), at Γ (one valley, 0.08 eV higher) and further off at other points. Here k is in the reciprocal axes of the conventional cell. Valleys with a barrier of under 15 meV between them count as one.", "The undoped values hang on the gap, and the coefficient above all on the assumption that electrons and holes have the same relaxation time. At 600 K they hold only for a perfect crystal, since a real one's defects can outnumber so few carriers. At 300 K the gap is too wide for the sums to give them.", "The remaining notes are on the crystal's structure and ground state.", "At its size, the gap in r²SCAN is typically 20 to 40% too narrow, by our tests, and can be under half the real one."]}, "run_times": {"this_property": ["r²SCAN+SOC single point with band energies, 6 runs (32 atoms, 36 k-points): from 4.2 min (bands at 31 k-points) to 10 min (bands at 101 k-points) on 16 vCPUs (Intel Xeon), summing to 42 min.", "BoltzTraP2, band interpolation and Boltzmann transport (32 atoms, 34 bands, 549 irreducible k-points): 27 s on 4 vCPUs (AMD EPYC).", "BoltzTraP2, band interpolation and search for valleys (32 atoms, 34 bands, 549 irreducible k-points): 21 s on 4 vCPUs (AMD EPYC).", "Together these used 11 vCPU-hours."]}}